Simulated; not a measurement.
{"formula": "Sc2Te3", "space_group": "Fddd", "property": "a calculation that gave no result", "of": {"calculation": "a search for hops corrected by DFT", "settings": {"ion": "Te", "by": "interstitial", "charge": 0, "directions": 1}}, "method": {"name": "a search for hops corrected by DFT, for the crystal as relaxed in r²SCAN+rVV10", "program": "UPET 0.3.1, and the DFT code"}, "notes": ["The remaining notes are on the crystal's structure and ground state.", "With spin–orbit coupling a gap in r²SCAN+rVV10 is usually too narrow, so it needn't be nearer the real one than the gap without."], "caution": "The crystal's structure or ground state is in some doubt; see the notes after the results.", "structure": {"origin_choice": 2, "cell": {"a": 8.255, "b": 11.661, "c": 24.681}, "sites": [["Sc", "16g", 0.125, 0.125, 0.0428], ["Sc", "16g", 0.125, 0.125, 0.3746], ["Te", "16e", 0.378, 0.125, 0.125], ["Te", "32h", 0.1247, 0.3749, 0.5419]], "relaxed_in": "r²SCAN+rVV10", "starting_structure": "a measured one from the Crystallography Open Database"}, "ground_state": {"method": "r²SCAN+rVV10", "program": "dft", "energy_above_hull_meV_per_atom": 0, "magnetic_order": "none"}, "notes_on_the_results": {"notes": ["No barrier is given for interstitial Te in a neutral cell, since one candidate hop's saddle wasn't reached or wasn't sought, and the learned potential's rough energy halfway along it leaves open that this hop gives a lower path. The search ran in the learned potential PET-MAD, in a supercell of 60 atoms that repeats every 11.7 Å, with the crystal's lattice held. The supercell is neutral, but its interstitial may pass charge to the crystal's bands, and a real one may be charged. As the potential relaxes it, without DFT, the interstitial can rest in several forms. Form A is a pair of Te atoms 2.73 Å apart that share one Te2 site. Form B, which is as low, is a pair of Te atoms 2.72 Å apart that share one Te1 site. Form C, which is 0.39 eV higher, is at (0.17, 0.11, 0.48), with 2 Sc at 2.80 to 3.05 Å and 2 Te at 2.68 to 2.96 Å. Form D, which is 0.48 eV higher, is a pair of Te atoms 2.68 Å apart that share one Te2 site. In r²SCAN+rVV10, with the potential's correction for the cell's size, form B is the lowest, and form A is 0.01 eV higher and form C is 0.43 eV higher. Energies are counted from the interstitial's lowest form, and the potential's values, with the same correction for the cell's size, are in brackets. Those values, all of the potential's other figures below and the lengths of the hops come from structures that the potential relaxed and DFT didn't. The interstitial's hops calculated in r²SCAN+rVV10 are one from form C to form C, of 0.85 Å in the ab plane, with its saddle at 0.49 eV (0.49); one from form A to form C, in which 2 atoms move together, by 1.45 and 0.90 Å, at 0.49 eV (0.47); one from form B to form A, in which 3 atoms move, but not in step, by 2.05, 1.45 and 1.45 Å, at 0.60 eV (0.57); one from form A to form C, in which 2 atoms move together, by 2.40 and 1.47 Å, at 0.61 eV (0.53); one from form A to form A, in which 3 atoms move, but not in step, by 1.98, 1.47 and 1.45 Å, at 0.61 eV (0.54); one from form C to form C, in which 2 atoms move together, by 3.14 and 1.78 Å, at 0.61 eV (0.54); one from form B to form D, in which 3 atoms move together, by 1.67, 1.45 and 0.97 Å, at 0.61 eV (0.54); one from form B to form D, in which 3 atoms move together, by 2.44, 1.45 and 0.97 Å, at 0.65 eV (0.61); one from form B to form A, in which 3 atoms move together, by 2.05, 1.47 and 1.45 Å, at 0.65 eV (0.62); one from form A to form D, in which 2 atoms move together, by 1.43 and 0.88 Å, at 0.65 eV (0.56); one from form A to form D, in which 3 atoms move, but not in step, by 2.98, 1.75 and 1.47 Å, at 0.65 eV (0.57); one from form B to form A, in which 3 atoms move, but not in step, by 2.45, 1.47 and 1.45 Å, at 0.65 eV (0.56). For the lowest interstitial, DFT's energy is that of a structure which the potential relaxed and DFT didn't. The potential's own energies, on structures that it relaxed and DFT didn't, give 0.53 eV. Taken as they stand, DFT's give a path in all three directions at 0.61 eV, which includes +0.07 eV for the cell's size, from structures that the potential relaxed and DFT didn't. That figure fails a check, so it may be far off, and doesn't count as a value. For such a defect a potential can be much farther from DFT than for a simple ion in a salt. In the supercell the potential has 0.54 eV for the saddle that limits its own easiest path, and on the same structures, with no atom moved, a second potential, PET-OMat, has 0.60 eV.", "The remaining notes are on the crystal's structure and ground state.", "In r²SCAN+rVV10, a gap as narrow as this crystal's is often half the real one, or less."]}, "run_times": {"this_calculation": ["The learned potential PET-MAD, relaxations and nudged elastic bands for an interstitial's hops, then single points of the smaller cell in PET-OMat (61 atoms, at least 14 paths, minima and saddles relaxed again with 241 atoms): 24 min on 16 vCPUs (AMD EPYC).", "The learned potential PET-MAD, finite-difference Hessian to precondition DFT's steps, 15 runs (61 atoms): 27 to 59 s each on 4 vCPUs, summing to 9.1 min.", "r²SCAN+rVV10 single point, 29 runs (61 atoms, 3 k-points, spin-polarised): 29 to 51 s each on 16 vCPUs (AMD EPYC), summing to 19 min.", "Together these used 12 vCPU-hours."]}}